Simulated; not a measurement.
{"formula": "LiInNb3Cl9", "space_group": "P-1", "property": "surface energy and band edges", "of": {"face": "(0 0 1)", "termination": "Cl, with In at 0.43 Å and Cl at 1.10 Å beneath it as cut"}, "method": {"name": "r²SCAN on a slab, with HSE06 for the band edges that are marked so", "program": "dft", "known_error": "In our tests on ten faces, ionisation energies were on average 0.4 eV off in HSE06 and 0.8 in r²SCAN, and up to 1.1 and 1.7 too low (MgO), and seven faces' affinities 0.3 and 0.4 eV off on average, and up to 0.9 and 1.2; the surface energy is untested."}, "notes": ["The cut isn't flat, but goes round some atoms.", "The slab is bare and stoichiometric. A learned potential (PET-OMat) chose its cut and starting positions, from which r²SCAN relaxed it, with its middle held. A reconstruction may have been missed."], "caution": "Some of these results are doubtful; see the notes after them.", "structure": {"cell": {"a": 9.288, "b": 9.338, "c": 9.357, "alpha": 119.19, "beta": 104.94, "gamma": 96.86}, "sites": [["Li", "2i", 0.1154, 0.0471, 0.1886], ["In", "2i", 0.1518, 0.7305, 0.5069], ["Nb", "2i", 0.3577, 0.2986, 0.9801], ["Nb", "2i", 0.3592, 0.4273, 0.752], ["Nb", "2i", 0.3673, 0.6554, 0.1079], ["Cl", "2i", 0.1688, 0.0363, 0.9458], ["Cl", "2i", 0.1662, 0.1733, 0.6809], ["Cl", "2i", 0.1679, 0.3343, 0.4369], ["Cl", "2i", 0.1763, 0.4443, 0.1016], ["Cl", "2i", 0.177, 0.5977, 0.8326], ["Cl", "2i", 0.1982, 0.8463, 0.2484], ["Cl", "2i", 0.488, 0.0792, 0.8495], ["Cl", "2i", 0.4908, 0.2341, 0.5814], ["Cl", "2i", 0.4987, 0.3484, 0.2692]], "relaxed_in": "r²SCAN", "starting_structure": "a calculated one from the Materials Project", "slab": {"atoms": 84, "thickness_A": 22.8, "surface_cell": {"a": 9.29, "b": 9.34, "gamma": 96.9}}}, "values": {"surface_energy_J_per_m2": 0.14, "ionisation_energy_eV": 4.88, "electron_affinity_eV": 3.86, "ionisation_energy_hse06_eV": 4.97, "electron_affinity_hse06_eV": 3.58, "gap_at_face_eV": 1.02, "tensile_surface_stress_averaged_over_directions_N_per_m": -0.2, "outer_atoms_move_out_from_slab_middle_A": {"Cl": -0.04}}, "ground_state": {"method": "r²SCAN", "program": "dft", "energy_above_hull_meV_per_atom": 0, "magnetic_order": "none"}, "notes_on_the_results": {"notes": ["The face is weakly bound and r²SCAN lacks long-range dispersion forces, so its surface energy may be too low.", "The cut breaks 9.3 In–Cl (3.46 to 3.63 Å) and 2.3 Li–Cl (2.42 Å) bonds per nm², besides 4.6 In–Cl (3.75 to 3.78 Å) contacts, for the two new faces together.", "Another cut of this face gives 0.21 J/m².", "The remaining notes are on the crystal's structure and ground state.", "At its size, the gap in r²SCAN is typically 20 to 40% too narrow, by our tests, and can be under half the real one."]}, "run_times": {"this_property": ["The learned potential PET-OMat, first guess at the structure, which DFT may not use (28 atoms): 8 s on 4 vCPUs (Intel Xeon).", "The learned potential PET-OMat, screening and relaxations of candidate slabs, 4 runs: from 2.0 min (at most 128 atoms, 1 face) to 7.4 min (at most 200 atoms, 3 faces) on 16 vCPUs (AMD EPYC), summing to 19 min.", "r²SCAN relaxation in a fixed cell, 8 runs (4 k-points, cell with vacuum): from 26 s (56 atoms, 5 steps) to 82 s (84 atoms, 6 steps) on 16 vCPUs (Intel Xeon), summing to 8.0 min.", "r²SCAN single point, 15 runs: from 10 s (56 atoms, 4 k-points, cell with vacuum) to 1.8 min (84 atoms, 9 k-points, cell with vacuum) on 16 vCPUs, summing to 9.8 min.", "r²SCAN single point with band energies, 6 runs: from 5 s (28 atoms, 3×3×3 k-mesh, bands at 1 k-point) to 2.2 min (84 atoms, 9 k-points, bands at 14 k-points, cell with vacuum) on 16 vCPUs, summing to 6.0 min.", "HSE06 single point with band energies (28 atoms, 18 k-points, bands at 1 k-point): 51 s on 32 vCPUs (Intel Xeon).", "HSE06 single point, 4 runs (56 atoms, 4 k-points, cell with vacuum): 47 s to 2.2 min each on 16 vCPUs, summing to 5.7 min.", "Together these used 13 vCPU-hours.", "These runs were for 4 cuts of its faces together."]}}